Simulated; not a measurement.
{"formula": "TlBi2UO8", "space_group": "Cmmm", "property": "relaxed structure and formation energy", "method": {"name": "r²SCAN", "program": "dft", "known_error": "On compounds of Pa to Cm in our tests, with or without rVV10, it missed over 50 measured formation enthalpies by 0.07 to 0.08 eV per atom and 147 volumes by 2.2% on average. Its competing phases and elements may have used any of our builds. Put on one zero, their energies agreed within 0.13 meV per atom in nine of ten, but about one magnetic run in fifty ended in another state."}, "notes": ["A learned potential took the relaxation's first steps, and DFT finished it. No distortion of lower symmetry was looked for, except any that an order of spins or orbitals brings, so the crystal may be unstable against one.", "The values with spin–orbit coupling rest on a further run, with no atom moved. All the others leave it out. With Pa to Cm we haven't tested the coupling's effect on the formation energy against measurement, and it can differ much between functionals and between programs.", "The hull is built from a list of measured and predicted phases of these elements, in the same method. Most of those were relaxed by a learned potential and then loosely by DFT, which in a few left the potential's cell as it was.", "In our tests the cohesive energies of Th to Cm missed by up to 1 eV per atom.", "Without spin–orbit coupling, which lowers free atoms of Tl, Pb, Bi and Po, the cohesive energy is too high.", "The states at the Fermi level are averaged over about 0.1 eV.", "A label such as O1 counts that element's sites, in the structure's order.", "Our list of phases has no other structure of this formula, so none was compared.", "Uranium has no stable isotope, so this crystal is radioactive."], "caution": "Some of these results are doubtful; see the notes after them.", "values": {"formation_energy_eV_per_atom": -1.749, "energy_above_hull_meV_per_atom": 87, "cohesive_energy_eV_per_atom": 4.65, "band_gap_eV": 0.0, "states_at_fermi_level_per_eV_per_atom": 0.18, "unenhanced_sommerfeld_coefficient_mJ_per_K2_per_mol_of_atoms": 0.43, "density_g_per_cm3": 8.89, "volume_Å3_per_atom": 15.39, "magnetic_order": "none", "formation_energy_with_spin_orbit_eV_per_atom": -1.676, "band_gap_with_spin_orbit_eV": 0.0, "states_at_fermi_level_with_spin_orbit_per_eV_per_atom": 0.18, "dimensions_of_bonding": 3, "is_polar": false, "nearest_neighbours_Å": {"U–O": 2.06, "Tl–O": 2.07, "Bi–O": 2.26}, "neighbours": {"Tl": "6 O (2 at 2.07 and 4 at 2.47 Å, the nearest two 180° apart)", "Bi": "6 O (2 at 2.26, 2 at 2.29 and 2 at 2.33 Å) [BiO₆ octahedron, angles 75 to 104°]", "U": "6 O (4 at 2.06 and 2 at 2.14 Å) [UO₆ octahedron, angles 82 to 98°]", "O1": "1 Tl at 2.07 Å and 2 Bi at 2.33 Å", "O2": "1 U at 2.14 Å and 2 Bi at 2.26 Å", "O3": "1 U at 2.06 Å, 1 Bi at 2.29 Å and 1 Tl at 2.47 Å"}, "shortest_distances_of_other_pairs_Å": {"Bi–Bi": 3.59, "Tl–U": 3.61, "Bi–U": 3.95, "Tl–Bi": 3.96}, "lowest_mixture_of_other_formulas": [{"formula": "Bi2UO6", "space_group": "Pca2_1", "share_of_atoms": 0.75, "formation_energy_eV_per_atom": -2.228, "structure_is_by_analogy": true}, {"formula": "Tl2O3", "space_group": "Ia-3", "share_of_atoms": 0.208, "formation_energy_eV_per_atom": -0.783, "structure_is_from": "the Materials Project"}, {"formula": "O2", "space_group": "C2/m", "share_of_atoms": 0.042, "formation_energy_eV_per_atom": -0.028, "structure_is_from": "the Materials Project"}], "energy_above_that_mixture_meV_per_atom": 87}, "structure": {"cell": {"a": 7.043, "b": 7.257, "c": 7.227}, "sites": [["Tl", "2a", 0, 0, 0], ["Bi", "4l", 0, 0.5, 0.2519], ["U", "2d", 0, 0, 0.5], ["O", "4g", 0.2945, 0, 0], ["O", "4h", 0.3038, 0, 0.5], ["O", "8n", 0, 0.1868, 0.2857]], "relaxed_in": "r²SCAN", "before_relaxation": {"source": "a calculated one from the Alexandria database", "space_group": "Cmmm", "cell": {"a": 7.144, "b": 7.356, "c": 7.255}, "sites": [["Tl", "2a", 0, 0, 0], ["Bi", "4l", 0, 0.5, 0.2522], ["U", "2d", 0, 0, 0.5], ["O", "4g", 0.2956, 0, 0], ["O", "4h", 0.3006, 0, 0.5], ["O", "8n", 0, 0.1866, 0.2862]]}}, "notes_on_the_results": {"notes": ["Through its 6 O, Tl shares edges with 2 U, and corners with 8 Bi. Through its 6 O, Bi shares edges with 2 Bi, and corners with 4 Tl and 4 U. Through its 6 O, U shares edges with 2 Tl, and corners with 8 Bi.", "The formation energy is relative to hcp Tl, rhombohedral Bi, α-U and O₂ molecules.", "No lower state came from starting with parallel or opposed spins.", "Its Fermi level lies about 0.5 eV below a gap of about 0.7 eV, with 1 hole between them for every 12 atoms.", "By the formula's charges, its Bi has a partly filled s shell, so in the real crystal those ions may split into two valences and open a gap. In our tests BaBiO₃, SrBiO₃ and BiO₂ were metals with one Bi site, but had gaps in lower forms with two."]}, "run_times": {"relaxation_and_ground_state": ["The learned potential PET-OMat, first guess at the structure, which DFT may not use (12 atoms): 6 s on 4 vCPUs (Intel Xeon).", "r²SCAN single point, 6 runs (12 atoms): from 8 s (96 k-points, light settings) to 18 s (96 k-points, spin-polarised, light settings) on 4 vCPUs (Intel Xeon), summing to 73 s.", "r²SCAN single point, 5 runs: from 9 s (24 atoms, 48 k-points, spin-polarised, light settings) to 15 s (24 atoms, 50 k-points, spin-polarised, light settings) on 16 vCPUs, summing to 55 s.", "r²SCAN relaxation (12 atoms, 216 k-points, 6 steps): 34 s on 16 vCPUs (AMD EPYC).", "r²SCAN single point with band energies (12 atoms, 256 k-points, bands at 215 k-points): 16 s on 16 vCPUs (Intel Xeon).", "r²SCAN single point with density of states (12 atoms, 108 k-points, 864-point k-mesh for the density of states): 8 s on 16 vCPUs (Intel Xeon).", "r²SCAN+SOC single point with density of states (12 atoms, 108 k-points, 864-point k-mesh for the density of states): 46 s on 16 vCPUs (Intel Xeon).", "Together these used 48 vCPU-minutes."]}}